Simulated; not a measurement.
{"formula": "Zr10Ga6N", "space_group": "P-31m", "property": "electric field gradients and quadrupole couplings", "method": {"name": "r²SCAN", "program": "dft", "known_error": "In our tests on 74 crystals, 83 quadrupole couplings of various elements lay typically 10% from the measured ones, and within 25% four times in five, though small ones can be far off."}, "notes": ["The gradients are for atoms at rest. Vzz is the tensor's principal value of largest size. A coupling is the size of eQVzz/h, for the isotope's tabulated quadrupole moment Q (Stone, IAEA, INDC(NDS)-0833, 2021). A site's number counts its element's sites in the structure's order."], "caution": "Some of these results are doubtful; see the notes after them.", "structure": {"cell": {"a": 8.08, "c": 5.714}, "sites": [["Zr", "2c", "1/3", "2/3", 0], ["Zr", "2d", "1/3", "2/3", 0.5], ["Zr", "6k", 0.2333, 0, 0.2387], ["Ga", "6k", 0.3972, 0, 0.7453], ["N", "1a", 0, 0, 0]], "relaxed_in": "r²SCAN", "starting_structure": "a guess, made by putting other elements into another crystal's structure, and relaxing or resizing it with learned potentials"}, "values": {"sites": {"Zr1": {"Vzz_1e21_V_per_m2": null}, "Zr2": {"Vzz_1e21_V_per_m2": -0.44, "asymmetry": 0.0, "isotope": "91Zr", "quadrupole_coupling_size_MHz": 1.87, "highest_NQR_line_MHz": 0.56}, "Zr3": {"Vzz_1e21_V_per_m2": 4.42, "asymmetry": 0.65, "isotope": "91Zr", "quadrupole_coupling_size_MHz": 18.8, "highest_NQR_line_MHz": 5.28}, "Ga": {"Vzz_1e21_V_per_m2": 5.77, "asymmetry": 0.09, "Vzz_axis": "along c", "isotope": "69Ga", "quadrupole_coupling_size_MHz": 23.9, "highest_NQR_line_MHz": 11.9}, "N": {"Vzz_1e21_V_per_m2": -0.02}}}, "ground_state": {"method": "r²SCAN", "program": "dft", "energy_above_hull_meV_per_atom": 7, "magnetic_order": "none"}, "notes_on_the_results": {"notes": ["In 10²¹ V/m², Vzz comes out as +0.21 (asymmetry 0.00) at Zr1. That isn't given as a value, since it changes much with the k-points.", "Among the atoms of Ga, Vzz lies along 3 different directions.", "By Löwdin's projections, Ga's p orbital along the axis of Vzz holds 0.82 electrons, and the two across it 0.92 each on average. These counts move charge from anions to cations, so they compare only between sites with like neighbours, and to about 0.03 electron. In our tests an imbalance of under 0.2 electron followed the gradient poorly.", "At Zr2, Zr3 and N, a coarser mesh of k-points may change the gradient by up to a quarter, or by 0.04 × 10²¹ V/m² where it is small.", "At N the asymmetry comes out as 0.00, and 14N's coupling and highest NQR line as 0.009 and 0.0068 MHz. Only Vzz is given as a value, and it shows only that the gradient is near zero, since in a metal so small a one may be mostly the k-mesh's noise."]}, "run_times": {"this_property": ["r²SCAN single point with electric field gradients, 2 runs (17 atoms): 11 s (324 k-points) and 19 s (704 k-points) on 16 vCPUs (AMD EPYC).", "r²SCAN single point (17 atoms, 324 k-points): 15 s on 16 vCPUs (AMD EPYC).", "Together these used 12 vCPU-minutes."]}}